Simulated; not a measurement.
{"subject": "Diffusion of one Hf adatom on Ru(10-10)", "series": ["Adatoms on Ru(10-10), in which the adatom changes", "Hf adatoms on metals' hcp (10-10) faces, in which the substrate's metal changes"], "substrate": "The cell has Ru₆₄ and one adatom, in 10.76 × 8.49 Å at 90°, and is 23.3 Å high. It was cut from the hcp crystal (a = 2.691 Å in PBEsol, and r²SCAN+rVV10's c/a of 1.577), with close-packed rows along x, and its lowest 24 atoms are held. The clean slab was relaxed in each semilocal method, also from one random shake, which found nothing lower by over 0.02 eV. No other reconstruction was tried, whatever the real face does.", "method": {"PBEsol": "Plane-wave PAW in the DFT code, with a cutoff of 420 eV (the middle of a smooth one), 3 × 4 k-points shifted off Γ, Gaussian smearing of 0.15 eV extrapolated to zero, and a dipole correction. Sites and saddles were run without spin, unless a test of each found a lower magnetic state. Each site and saddle is converged to 0.03 eV/Å on DFT's own forces, and each saddle's DFT curvature along its path is negative or nearly zero, unless a doubt says otherwise. Forces had an SCF tolerance of 1e-6 eV an atom, which is looser than the default. Each energy had the default, and the program's search for lower electronic states. In a magnetic slab that search keeps the order of the slab's moments.", "r²SCAN+rVV10": "Converged in the same way at its own lattice constant (+0.2%), with a cutoff of 450 eV. Its points began at PBEsol's, and it had no search of its own for other sites or paths.", "RPBE": "Converged in the same way at its own lattice constant (+1.6%), with a cutoff of 420 eV. Its points began at PBEsol's, and it had no search of its own for other sites or paths.", "search": "The learned potential PET-MAD-S v1.6.0 and then PET-OMAD-S v1.0.0, corrected to this case's 24 PBEsol points, proposed the structures. From 10 unlike places it found 3 sites and traced 3 paths between sites, and 5 exchanges with one surface atom, of which DFT followed the lowest if it came within about 0.6 eV of the hops. Every energy here is DFT's, but which sites a saddle joins, and the stability of each point in other directions, rest on that corrected potential. An exchange that DFT didn't follow can still end far below the adatom's lowest site.", "left_out": "The energies have no zero-point or thermal part, and no spin–orbit coupling. The cell is neutral, and the surface has no defects but those named."}, "known_errors": ["Against 87 measured barriers on flat faces, mostly of metals, r²SCAN+rVV10's median error is 26% (0.08 eV), more often too high than too low, which misses our mark of 20%. Between cases that share an adatom or a substrate and differ by over 0.1 eV, it has the right order in 169 of 186 pairs, with a mean error of 47% of the mean difference. The measurements have errors too, and those of different laboratories sometimes differ severalfold. On the 67 that all three have, the median errors are 25% in r²SCAN+rVV10, 26% in PBEsol and 19% in RPBE.", "Against 26 measured adsorption energies of metal atoms, nearly all on metals, r²SCAN+rVV10's median error is 26% (0.53 eV; always guessing the measured median gives 15%), and it binds too strongly in 21. That misses our mark of 10%.", "A harder search from other starts, begun on another potential, was made for 24 random cases of this sort. It changed none of 31 barriers by over 0.03 eV, and 2 more had a value in only one of the searches. Rearranged structures are only met by chance, and it met one over 0.1 eV below the usual search's lowest in 1 of those cases. In one its lowest site was 1.6 eV (20%) higher.", "In 15 random cases on flat metals, two more layers with a finer k-mesh and more vacuum changed barriers by a mean of 0.01 eV (2% of their mean size) and at most 0.03 eV, and adsorption energies by a mean of 0.04 eV (1% or less of their mean size) and at most 0.14 eV. In 1 case the larger cell gave no barrier. In one more the two cells' lowest sites were unlike structures, 2.8 eV apart.", "In 11 random cases on flat metals, a wider cell changed barriers by a mean of 0.01 eV (3% of their mean size) and at most 0.07 eV, and adsorption energies by a mean of 0.04 eV (1% of their mean size) and at most 0.11 eV. In one more the two cells' lowest sites were unlike structures, 1.1 eV apart."], "meanings": "An adsorption energy is from the clean slab and the free atom, and is negative where the atom binds. A barrier for hopping is the highest saddle on the lowest route that was found from the adatom's lowest site to a copy of it, less that site's energy. A structure counts as rearranged, and not as a site, if an atom of the slab has left its place, or if the adatom lies over 2 Å below where it would touch the slab from above (by covalent radii).", "doubts": ["Some of these results are doubtful; see the notes after them."], "energies_eV": {"barrier for hopping, in the easiest direction": {"PBEsol": 0.073, "r²SCAN+rVV10": 0.1, "RPBE": 0.073}, "barrier for hopping, in any other direction": {"PBEsol": 1.296, "r²SCAN+rVV10": 1.397, "RPBE": 1.154}, "adsorption energy": {"PBEsol": -8.149, "r²SCAN+rVV10": -7.789, "RPBE": -6.812}}, "agreement_between_methods": ["The barrier for hopping spans 0.027 eV among these 3 methods, or 33% of their mean size.", "The adsorption energy spans 1.337 eV among these 3 methods, or 18% of their mean size.", "They agree on the sign of each energy that more than one of them gives."], "rates_per_second": {"about": "At 25, 100, 250 and 400 °C, for crossing one copy of that saddle from the site that its barrier counts from, by transition-state theory with no tunnelling or recrossing. Every method takes PBEsol's prefactors, which treat the adatom alone, on a held slab, as a quantum harmonic oscillator. The prefactors haven't been checked against measurements, and an error of 0.1 eV in a barrier changes a rate 49-fold at 25 °C and 5.6-fold at 400 °C.", "hopping, in the easiest direction": {"prefactor": "1.7e12, 1.7e12, 1.7e12, 1.7e12 (from vibrations of 1.3, 2.3 and 4.8 THz at the site, and 1.7 and 5.0 THz across the saddle)", "note": "The barrier is under 3 kT from 25 °C in PBEsol and RPBE, and from 250 °C in r²SCAN+rVV10. The motion is then no longer by separate hops, and the rate is only a scale.", "PBEsol": "1.0e11, 1.8e11, 3.4e11, 4.8e11", "r²SCAN+rVV10": "3.5e10, 7.6e10, 1.9e11, 3.0e11", "RPBE": "1.0e11, 1.8e11, 3.4e11, 4.8e11", "fastest_over_slowest": "2.9, 2.3, 1.8, 1.6"}, "hopping, in any other direction": {"prefactor": "1.1e12, 1.1e12, 1.1e12, 1.1e12 (from vibrations of 1.3, 2.3 and 4.8 THz at the site, and 2.6 and 5.0 THz across the saddle)", "PBEsol": "1.4e-10, 3.5e-6, 3.6e-1, 2.2e2", "r²SCAN+rVV10": "2.7e-12, 1.5e-7, 3.9e-2, 3.8e1", "RPBE": "3.4e-8, 2.9e-4, 8.5e0, 2.5e3", "fastest_over_slowest": "1.3e4, 1.9e3, 2.2e2, 66"}}, "routes_in_PBEsol": {"barrier for hopping, in the easiest direction": "The route runs along the close-packed rows. On the corrected potential the route has 2 moves, of 1.2 and 1.5 Å, and advances by (2.7, 0.0) Å.", "barrier for hopping, in any other direction": "The route runs across the close-packed rows. On the corrected potential the route has 4 moves, of 1.2, 2.1, 2.2 and 1.2 Å, and advances by (0.0, -4.2) Å."}, "sites_and_saddles_in_PBEsol": {"lowest site": {"place": "a long bridge, in the trough", "nearest_neighbours_A": "2 Ru at 2.56, 2 Ru at 2.60", "height_over_the_clean_slab's_outermost_atom_A": 1.49, "most_displaced_atom_of_the_slab": "Ru, by 0.06 Å", "adatom's_Bader_charge_e": 1.15, "adatom's_Hirshfeld_moment_muB": 0.0, "change_in_the_work_function_eV": -0.78, "atoms_around_the_adatom_A": "Hf 0.00 0.00 0.00; Ru -1.40 0.00 -2.14; Ru 1.41 0.00 -2.14; Ru 0.00 -2.15 -1.46; Ru 0.00 2.15 -1.46; Ru -2.69 -2.15 -1.45; Ru -2.69 2.15 -1.45; Ru 2.69 -2.15 -1.45; Ru 2.69 2.15 -1.45"}, "saddle of the hop in the easiest direction": {"energy_over_the_lowest_site_eV": 0.073, "place": "0.6 Å from a hollow of the trough", "nearest_neighbours_A": "1 Ru at 2.38, 1 Ru at 2.66, 1 Ru at 2.68", "height_over_the_clean_slab's_outermost_atom_A": 1.52, "most_displaced_atom_of_the_slab": "Ru, by 0.13 Å", "adatom's_Bader_charge_e": 1.14, "adatom's_Hirshfeld_moment_muB": 0.0, "change_in_the_work_function_eV": -0.76, "adatom's_rough_share_of_the_motion_along_the_path": 0.94, "atoms_around_the_adatom_A": "Hf 0.00 0.00 0.00; Ru 0.66 0.01 -2.29; Ru -0.72 -2.10 -1.47; Ru -0.72 2.12 -1.47; Ru -2.10 0.01 -2.15; Ru 1.95 -2.12 -1.47; Ru 1.95 2.14 -1.47; Ru 3.31 0.01 -2.15"}, "saddle of the hop in another direction": {"energy_over_the_lowest_site_eV": 1.296, "place": "a short bridge, on a row", "nearest_neighbours_A": "2 Ru at 2.35", "height_over_the_clean_slab's_outermost_atom_A": 1.89, "most_displaced_atom_of_the_slab": "Ru, by 0.08 Å", "adatom's_Bader_charge_e": 0.95, "adatom's_Hirshfeld_moment_muB": 0.0, "change_in_the_work_function_eV": -0.96, "adatom's_rough_share_of_the_motion_along_the_path": 0.97, "atoms_around_the_adatom_A": "Hf 0.00 0.00 0.00; Ru 1.42 0.00 -1.87; Ru -1.43 0.00 -1.87; Ru 0.00 2.13 -2.51; Ru 0.00 -2.13 -2.51; Ru 0.00 0.00 -4.10"}, "other site 1": {"energy_over_the_lowest_site_eV": 0.032, "place": "a hollow of the trough", "nearest_neighbours_A": "1 Ru at 2.34", "height_over_the_clean_slab's_outermost_atom_A": 1.51, "most_displaced_atom_of_the_slab": "Ru, by 0.18 Å", "adatom's_Bader_charge_e": 1.15, "adatom's_Hirshfeld_moment_muB": 0.0, "change_in_the_work_function_eV": -0.73, "atoms_around_the_adatom_A": "Hf 0.00 0.00 0.00; Ru 0.00 0.00 -2.34; Ru -1.32 2.10 -1.46; Ru -1.32 -2.10 -1.46; Ru 1.33 2.10 -1.46; Ru 1.33 -2.10 -1.46; Ru -2.70 0.00 -2.14; Ru 2.70 0.00 -2.14"}}, "clean_surface": {"work_function_eV": {"PBEsol": 4.86, "r²SCAN+rVV10": 4.87, "RPBE": 4.57}, "top_layer's_d_band_centre_from_the_Fermi_level_eV": {"PBEsol": {"Ru": -1.56}}, "largest_Hirshfeld_moment_of_an_atom_muB": {"PBEsol": 0.0, "r²SCAN+rVV10": 0.99, "RPBE": 0.15}}, "free_atom": {"moment_muB": {"PBEsol": 2.0, "r²SCAN+rVV10": 2.0, "RPBE": 2.0}}, "notes_on_the_results": {"doubts": ["The search in PBEsol ended with a site or path that DFT hadn't converged and that might change a barrier.", "For the lowest site, saddle of the hop in the easiest direction and clean slab, the program warned in RPBE that it couldn't confirm the electronic state as the lowest.", "The clean slab is magnetic in r²SCAN+rVV10 (up to 0.99 μB on an atom) and RPBE (up to 0.15 μB on an atom), but not in PBEsol. That magnetism may be an error of the functional, which its values then carry."]}, "run_times": ["r²SCAN+rVV10 relaxation of a bulk metal in the DFT code (2 atoms): 12 s on 8 vCPUs (AMD EPYC).", "r²SCAN+rVV10 relaxation of a clean slab (64 atoms): 2,455 s on 16 vCPUs (AMD EPYC).", "PBEsol relaxation of a bulk metal in the DFT code (2 atoms): 8 s on 8 vCPUs (AMD EPYC).", "PBEsol relaxation of a clean slab, 2 runs (64 atoms): 76 to 280 s each on 16 vCPUs (AMD EPYC).", "search for sites and paths on the learned potential PET-MAD-S v1.6.0 (65 atoms): 510 s on 8 vCPUs (AMD EPYC).", "PBEsol single points that steer the search in the DFT code, 4 runs (65 atoms): 12 to 19 s each on one H100.", "search for sites and paths on the learned potential PET-OMAD-S v1.0.0, corrected to the DFT points so far, 5 runs (65 atoms): 73 to 277 s each on 8 vCPUs (AMD EPYC, Intel Xeon).", "PBEsol points that settle a minimum, and its search for lower states, in the DFT code, 4 runs (65 atoms): 30 to 42 s each on one H100.", "PBEsol points that settle a saddle, and its search for lower states, in the DFT code, 2 runs (65 atoms): 39 to 42 s each on one H100.", "PBEsol single point of a clean slab, with the search for lower states, in the DFT code (64 atoms): 304 s on 16 vCPUs (AMD EPYC).", "PBEsol states of a free atom in the DFT code (1 atoms): 22 s on 8 vCPUs (AMD EPYC).", "PBEsol single points for the adatom's vibrations in the DFT code, 3 runs (65 atoms): 21 to 31 s each on one H100.", "r²SCAN+rVV10 single point of a clean slab, with the search for lower states, in the DFT code (64 atoms): 448 s on 16 vCPUs (AMD EPYC).", "r²SCAN+rVV10 states of a free atom in the DFT code (1 atoms): 61 s on 8 vCPUs (AMD EPYC).", "r²SCAN+rVV10 points that settle a minimum, and its search for lower states, in the DFT code, 2 runs (65 atoms): 41 to 45 s each on one H100.", "r²SCAN+rVV10 points that settle a saddle, and its search for lower states, in the DFT code, 2 runs (65 atoms): 50 to 58 s each on one H100.", "RPBE relaxation of a bulk metal in the DFT code (2 atoms): 8 s on 8 vCPUs (AMD EPYC).", "RPBE relaxation of a clean slab, 2 runs (64 atoms): 275 to 700 s each on 16 vCPUs (AMD EPYC).", "RPBE single point of a clean slab, with the search for lower states, in the DFT code (64 atoms): 971 s on 16 vCPUs (AMD EPYC).", "RPBE states of a free atom in the DFT code (1 atoms): 27 s on 8 vCPUs (AMD EPYC).", "RPBE points that settle a minimum, and its search for lower states, in the DFT code, 2 runs (65 atoms): 51 to 58 s each on one H100.", "RPBE points that settle a saddle, and its search for lower states, in the DFT code, 2 runs (65 atoms): 56 to 89 s each on one H100."]}